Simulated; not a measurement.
{"formula": "U3Np2PuN6", "space_group": "C2/m", "property": "Mössbauer parameters", "of": {"nucleus": "237Np"}, "method": {"name": "r²SCAN", "program": "dft", "known_error": "In our tests its isomer shifts missed 6 measured ones by 6 mm/s on average, of a range of 92."}, "notes": ["The parameters are for atoms at rest. They are calculated with harder PAW data than usual. Velocities are for the γ ray of 59.54 keV. The coupling is eQVzz, for the ground level's tabulated quadrupole moment Q of +3886 mb (Stone, IAEA, INDC(NDS)-0833, 2021).", "The isomer shift is against NpAl₂, from the density at the nucleus by a straight line that is fitted to the measured shifts of 6 sites. So few sites, of which only one is in a metal, make the known error itself unsure. The one of Np(VI) was missed by 16 mm/s when it was left out of the fit. We haven't compared this nucleus's calculated couplings with measured ones.", "Spin–orbit coupling is left out, which can move the gradients at and beside U, Np and Pu. In our tests it moved some heavy elements' by next to nothing, and Bi's in Bi₂Se₃ by over half.", "The gradients are those of the magnetic state, whose order, uneven filling of the orbitals or slight distortion can give a site a gradient or an asymmetry that the structure's symmetry forbids.", "The remaining notes are on the crystal's structure and ground state.", "A partly filled 5f shell has several states in r²SCAN, and a calculation can end in one that is up to 0.1 eV per atom above the lowest, with another gap and another ranking of the magnetic orders. In our tests, r²SCAN's volumes for metals with moments on uranium, plutonium or americium ran from 6% too small to 15% too large. In our tests against measurement, r²SCAN bound U₂N₃ too strongly, by 0.12 to 0.15 eV per atom, though it had UN's formation energy right.", "r²SCAN can give a metal moments that are too large, or that the real one lacks, and can choose the wrong order."], "caution": "The crystal's structure or ground state is in some doubt; see the notes after the results.", "values": {"sites": {"Np": {"isomer_shift_mm_per_s": 2, "quadrupole_coupling_mm_per_s": null}}}, "structure": {"cell": {"a": 6.029, "b": 10.524, "c": 5.994, "beta": 110.02}, "sites": [["U", "2a", 0, 0, 0], ["U", "4g", 0, 0.3338, 0], ["Np", "4h", 0, 0.1664, 0.5], ["Pu", "2d", 0, 0.5, 0.5], ["N", "4i", 0.2554, 0, 0.767], ["N", "8j", 0.2448, 0.1697, 0.2338]], "relaxed_in": "r²SCAN", "starting_structure": "a calculated one from the Alexandria database"}, "ground_state": {"method": "r²SCAN", "program": "dft", "energy_above_hull_meV_per_atom": 6, "magnetic_order": "antiferromagnetic", "kind_of_order_is_decided_in_this_method": false}, "notes_on_the_results": {"notes": ["At Np the calculation gives a quadrupole coupling eQVzz of ±9.76 mm/s, from Vzz = ±4.99 and η = 1.00, with Vzz in 10²¹ V/m².", "No quadrupole coupling is given as a value, since the f shell may be partly filled, and this calculation can't be relied on for which of its orbitals are filled.", "No hyperfine field is given, since at Np it usually comes mostly from the 5f electrons' orbital moment, which needs spin–orbit coupling.", "The remaining notes are on the crystal's structure and ground state.", "The ground state's moments on uranium, neptunium and plutonium are the spins alone, without the orbital moments that spin–orbit coupling brings. The real moments on uranium, neptunium and plutonium, and their order, may be quite different, and in many such metals they vanish.", "The magnetic order is undecided, since the lowest states are too close to rank with confidence.", "In its magnetic order, a distortion strains the crystal by up to 0.8% and shifts atoms by up to 0.01 Å, which is averaged out in the structure that is given.", "DFT can miss strong correlation in the 5f bands of uranium, neptunium and plutonium, so the real states at the Fermi level may be quite different.", "Spin–orbit coupling takes the ground state's density of states at the Fermi level from 0.56 to 0.91 per eV per atom. So large a change may come from a sharp peak, and is then unreliable."]}, "run_times": {"this_property": ["r²SCAN single point with electric field gradients, 2 runs (24 atoms, spin-polarised, 800 eV cutoff): 11 min (280 k-points) and 17 min (486 k-points) on 32 vCPUs (Intel Xeon)."]}}